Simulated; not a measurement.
{"film": "amorphous In–Ga–Zn oxide (In:Ga:Zn = 1:1:4)", "defect": "a proton", "series": "Protons in whole cells of amorphous In–Ga–Zn oxides, from film to film", "method": "Plane-wave PAW DFT in our DFT code, at the one k-point (¼, ¼, ¼) and at the film's own fixed lattice. r²SCAN found the structures, with the middle of a smooth cutoff at 330 eV in the searches and then at 540 eV. HSE06, DD-PBE0 and HISS are single points at those structures, at 510 eV. DD-PBE0 has 1/ε∞ = 0.272 of exact exchange, by the film's calculated ε∞, and HISS is a double range-separated hybrid. An even number of electrons was relaxed without spin, and then tested for a lower magnetic state in r²SCAN, but not in the hybrids. \"HSE06, relaxed\" has each structure converged again in HSE06. The search alone was at the k-point (½, ½, ½). A site is named by the metals about its O in the perfect film. The proton was relaxed from three starts on every O, and from more on the lower ones, with no anneal of the film. The hydride was relaxed in holes throughout the cell, and again about the lowest. A minimum or a hop wasn't kept if its atoms that move over 0.5 Å are 20 or more, and form a chain across the cell, and so join their own images. A glass can relax for good when it's disturbed. So at low or limiting minima the defect was undone and the film relaxed, and any gain of over 0.05 eV was added back there, and at each minimum that is nearer to that film than to the first. That test can miss a gain, so a low site may still owe some of its depth to one. It can also find a gain that a form hadn't taken, which puts that form too high. At −1, H was also searched throughout the cell as a hydroxyl beside two electrons that metals trap, mostly by drawing two metals together as the O between them made way. That search was at (¼, ¼, ¼), and passed over any form whose undoing left the glass itself lower. Each such form has its own correction for images. It had no hops, so how fast it arises is unknown. The table's energies are r²SCAN single points at 540 eV on the search's structures. An O's lowest minimum may also be one that the search for hops came upon, and the low sites were searched hardest. The cell's lowest were relaxed again at 540 eV. A linear fit of ours, of the hybrids' energies to interatomic distances, then picked any further minima of charge +1 that a hybrid might put under the lowest, and up to three of those were converged too. One was passed over if it lay in another relaxed film, or if its own or a neighbour's undoing showed a gain in r²SCAN, or by that fit one of over half its depth in a hybrid. No value is the fit's. A formation energy has the Fermi level at the same method's conduction edge, with the atoms at rest, counts O from ½O₂ and H from ½H₂, and has Kumagai and Oba's correction for a charge's images, as the mean over the cell's converged structures at that charge. The level is the Fermi level at which the lowest forms that were found at the two charges tie, wherever they lie in the cell. It's counted from that edge, so one in the gap is negative. Lengths, charges and harmonic wavenumbers are r²SCAN's. In, Ga and Zn count as bonded to O within 2.65, 2.35 and 2.5 Å, and to H within 2.45, 2.2 and 2.25. A bond to O is broken or made if it passes that by 0.15 Å on both sides.", "film's_making": "The film is modelled by 6 cubic, periodic and stoichiometric cells of 156 atoms, with no surface and no hydrogen of their own. A learned potential cooled each from a melt, at 10 K/ps from 1,900 to 700 K, at no pressure. 2 more of this film's cells were dropped for beginning to crystallise. r²SCAN relaxed the cells to zero pressure, though a cube keeps a shear stress of about 1 GPa, and aged them: it put a vacancy (neutral, and +2) or a proton at each O, or a hydride beside each metal atom, relaxed, undid that and relaxed again, and kept any form that was over 0.04 eV lower with no O–O or metal–metal bond. A wider search can still find lower ones. A sputtered or ALD film isn't made so, and its structure may differ.", "known_errors": "In six cells of different compositions, r²SCAN's search for the proton went on with more starts at every O and about 70% more hops, which lowered the lowest site in one, by 0.06 eV. An anneal by a learned potential, of 32 ps at up to 900 K, then led to a deeper site in two, by 0.12 and 0.18 eV (9 and 15% of the long-range barrier), or in all six, by up to 0.5, if changes that span the cell count. None of those cells was of lowered density. Some of a site's depth in a hybrid may be a gain of the film's that r²SCAN lacks. The remaining tests were of defects at single sites in such films. Forms in five compositions were relaxed again in cells eight times as large, in r²SCAN at the lower cutoff and with no new search. Some bare vacancies then gave their electrons to the band, and fell by 0.4 to 1.5 eV (30% of r²SCAN's gap or more), so the small cell can hold forms that a film wouldn't. They were all three neutral ones whose filled level lay within 0.3 eV of the conduction edge, three of 13 from there to 0.7, and seven of nine at +1 within 0.6, but none of 13 deeper forms. With electrons kept at the defect, 39 levels moved by 0.05 eV (root mean square; 4% of that gap), and 81 formation energies by 0.06, but 20 others, in which more than five atoms move over 0.5 Å, by 0.18 (15%). At the same structures, 16 r²SCAN levels differed in VASP by 0.04 eV, and 40 formation energies by 0.07 (root mean squares; 3 and 5% of the gap). From each method's conduction edge, 29 levels lay on average 0.57 eV higher in r²SCAN than in the RPA with G₀W₀'s edge, and 0.40 higher in HSE06 (19 and 14% of G₀W₀'s gap). DD-PBE0's and HISS's differed from the RPA's by 2 and 5% of it (root mean squares), though their gaps are 17% wider. Those tests were made before the hydroxyl was searched at −1. With about twice the starts its energy stayed within 0.05 eV at 17 of 24 sites, fell at six, by up to 0.3 eV (about 25% of r²SCAN's gap), and rose at one, by 0.4. A site then also starts from the whole cell's other minima, which lowered about one in eight, by a median of 0.3 eV and up to 1.2. Others may be missed by as much. In cells eight times as large, 20 forms with two electrons trapped beside one H were relaxed again too. Five of the nine whose filled level lay over r²SCAN's conduction edge or within 0.3 eV of it gave them to the band, but none of 11 deeper ones. With their electrons kept, their levels moved by 0.05 eV (root mean square; 3% of r²SCAN's gap). With the hydroxyl, 13 r²SCAN levels differed in VASP by 0.02 eV (2% of the gap), and 11 lay on average 0.57 eV over the RPA's, HSE06's 0.36 over, DD-PBE0's 0.04 under and HISS's 0.06 over (19, 12, 1 and 2% of G₀W₀'s gap). The correction for images puts its whole charge at the H, which by a model of two point charges lowers its level by about 0.02 eV.", "lab_check": "We found no measured thermodynamic level or formation energy of this defect in an amorphous film, so those and their trends with composition are unchecked. r²SCAN and HSE06 make H a shallow donor in crystalline ZnO, In₂O₃ and β-Ga₂O₃, as H or muonium is observed to be, while DD-PBE0 and HISS put its (+1/−1) level 0.3 eV under β-Ga₂O₃'s conduction edge. In dense amorphous InGaZnO₄ each method makes the lowest H⁺ stabler than the lowest H⁻ up to the conduction edge, in all eight cells, and in HSE06 no neutral atom was stable at any of 58 sites, as measured carriers and muons imply. A hydroxyl beside two trapped electrons, which was searched after that check, is stabler than the cell's lowest H⁺ at the edge in one of them in DD-PBE0 and HISS, and in none in r²SCAN or HSE06. With no bar set, H⁻'s filled level there (at the 50 or so sites where it stood out from the valence band) was on average 27% shallower in HSE06 than a measured state that grows with H but may be OH's, and 3 to 6% deeper in HISS and DD-PBE0. Five of hydrogen's harmonic wavenumbers in crystalline ZnO and In₂O₃ were 5.3% from measured ones in r²SCAN (root mean square, with the stretches' anharmonicity taken out), which just misses our bar of 5%. HSE06's gap of amorphous InGaZnO₄ is 21% under measured ones, and DD-PBE0's and HISS's are 8 to 9% over.", "cell": {"name": "cell 6", "atoms": "In12 Ga12 Zn48 O84", "side_Å": 12.51, "film's_density_g/cm³": 5.7, "defects_per_cm³": "5e+20"}, "table_in_r²SCAN": {"columns": "the O and its metals; and at its lowest minimum, H's distances to that O and to the next in Å, the furthest move of an atom of the film in Å, and the energy. Energies are in eV, over the table's lowest.", "rows": ["72 InZn2 0.982 1.90 0.4 0.19", "73 InZn3 1.000 1.66 1.3 0.87", "74 InZn3 0.976 2.08 0.8 0.52", "75 Zn4 0.993 1.71 0.6 0.98", "76 In2Zn2 0.982 1.93 0.9 1.16", "77 In3Zn 0.987 1.84 0.7 0.91", "78 Zn4 0.969 2.32 1.0 0.85", "79 InZn3 0.969 2.54 1.0 0.96", "80 In2Zn2 1.021 1.59 0.7 1.04", "81 GaZn2 0.982 2.06 0.4 0.55", "82 GaZn2 0.970 2.40 0.6 0.80", "83 In2Zn2 0.974 2.17 0.8 1.20", "84 InGaZn 1.000 1.63 0.7 0.68", "85 InGaZn 0.996 1.86 0.7 0.67", "86 In2Zn2 0.968 2.11 1.1 0.75", "87 GaZn3 0.982 1.89 0.8 1.02", "88 InZn3 1.020 1.56 1.3 0.00", "89 In2Zn2 0.978 2.01 0.5 0.70", "90 InZn3 1.005 1.73 0.8 0.65", "91 Zn4 0.987 1.78 1.0 0.76", "92 GaZn2 1.022 1.60 0.5 0.73", "93 Zn4 0.997 1.81 0.8 0.94", "94 Ga2Zn2 0.990 1.75 0.9 0.60", "95 InGaZn 0.996 1.69 1.1 0.40", "96 Zn4 1.011 1.63 0.6 1.27", "97 GaZn3 1.039 1.46 0.5 1.20", "98 In2Zn 0.972 2.52 0.4 0.80", "99 InGaZn2 1.009 1.64 0.7 0.44", "100 InZn3 0.975 1.94 0.6 0.75", "101 InGaZn2 0.994 1.87 1.0 0.55", "102 Zn4 0.976 2.24 1.6 1.32", "103 GaZn3 0.969 2.74 1.1 0.87", "104 InGaZn2 1.033 1.52 0.8 1.08", "105 InZn3 1.009 1.65 1.0 1.04", "106 GaZn2 0.990 1.80 0.8 0.61", "107 In2Zn2 1.010 1.63 0.7 0.84", "108 InZn2 0.972 2.21 0.8 0.89", "109 InZn3 1.006 1.70 0.7 0.66", "110 In2Zn2 0.970 2.29 1.3 0.40", "111 InZn3 1.047 1.44 1.3 0.90", "112 InGa2Zn 0.990 1.75 0.9 0.51", "113 InZn3 0.966 2.48 0.6 0.67", "114 InGaZn 1.007 1.69 0.7 0.69", "115 InGaZn 0.971 2.33 1.3 0.55", "116 GaZn2 0.998 1.77 0.5 0.46", "117 Zn4 0.995 1.82 1.0 1.73", "118 In2Zn2 0.976 1.91 1.4 0.46", "119 InGaZn2 0.980 2.16 1.0 0.95", "120 Ga2Zn 0.980 2.19 0.4 1.46", "121 GaZn3 0.971 2.39 0.9 1.08", "122 GaZn3 0.972 2.33 0.8 1.16", "123 InGa2 0.978 2.09 0.8 0.77", "124 Zn3 1.009 1.63 0.3 0.09", "125 GaZn3 0.983 1.81 0.8 1.41", "126 GaZn2 1.001 1.77 0.5 0.67", "127 InGaZn2 0.971 2.47 0.7 1.05", "128 InZn2 0.972 2.63 0.5 0.45", "129 In2GaZn 1.005 1.65 0.9 0.92", "130 Zn4 1.014 1.60 0.6 1.01", "131 GaZn3 1.000 1.65 0.6 0.90", "132 InGa2Zn 0.988 1.82 0.5 1.34", "133 Zn4 0.982 2.02 0.7 0.80", "134 Zn4 0.969 2.79 0.8 0.94", "135 Ga2Zn2 0.969 2.08 0.3 1.05", "136 In2Zn2 0.972 2.09 0.9 0.86", "137 Zn3 0.982 1.86 0.6 0.46", "138 GaZn3 0.998 1.70 0.8 0.73", "139 In2Zn2 0.983 1.77 1.2 0.45", "140 GaZn2 0.976 2.38 0.2 0.71", "141 InGaZn2 1.034 1.54 1.1 1.08", "142 InGaZn2 0.974 1.79 0.7 0.93", "143 InGa2Zn 0.970 2.33 1.1 1.21", "144 In2Zn2 1.062 1.41 1.1 0.22", "145 GaZn3 1.016 1.58 0.7 0.48", "146 Ga2Zn 0.987 1.91 1.1 0.86", "147 Zn4 0.969 2.43 0.4 0.50", "149 InGaZn2 0.995 1.67 1.2 0.03", "150 InZn3 0.999 1.72 0.9 0.58", "151 InGaZn2 0.975 2.25 1.2 1.07", "152 GaZn2 0.992 1.84 1.0 0.31", "153 InGaZn 0.987 1.97 0.6 1.25", "154 GaZn2 0.999 1.73 1.2 0.85", "155 InZn3 0.978 1.94 1.5 0.55"], "mean_eV": 0.79, "standard_deviation_eV": 0.33, "mean_by_metals_eV": {"InZn2": "0.51 at 3 sites", "GaZn2": "0.63 at 9 sites", "InZn3": "0.68 at 12 sites", "InGaZn": "0.71 at 6 sites", "In2Zn2": "0.74 at 11 sites", "InGaZn2": "0.80 at 9 sites", "GaZn3": "0.98 at 9 sites", "Zn4": "1.01 at 11 sites", "InGa2Zn": "1.02 at 3 sites"}}, "O_on_which_no_minimum_was_kept": {"GaZn2": 1}, "cell's_gap_eV": {"r²SCAN": 1.17, "HSE06": 2.35, "DD-PBE0": 3.26, "HISS": 3.24, "HSE06, relaxed": 2.42}, "lowest_at_charge_+1": [{"site": "O 88 (InZn3)", "its_metals_in_the_perfect_film_(and_how_many_O_each_has)": "Zn at 1.96 Å (4 O), Zn at 1.99 Å (4 O), Zn at 2.07 Å (5 O), In at 2.11 Å (6 O)", "hydrogen_is": "a hydroxyl", "hydrogen": [{"nearest_O_Å": 1.02, "next_O_Å": 1.56, "between_those_O_Å": 2.57, "nearest_O's_metals": "Zn at 2.06 Å (4 O), Zn at 2.13 Å (4 O), In at 2.17 Å (6 O)", "Bader_charge_e": 0.62}], "H's_wavenumbers_cm⁻¹": [2669, 1212, 1155], "film's_change": {"furthest_move": "O by 1.30 Å", "move_over_0.5_Å": "2 O and 1 Zn", "bonds_broken": "1 Ga–O and 3 Zn–O", "bonds_made": "1 Zn–O"}, "atoms_within_3.5_Å_xyz": "H 0.00 0.00 0.00; O -0.01 0.79 -0.64; O 0.31 -1.19 0.97; Zn 1.91 0.32 -1.23; O -2.41 -0.41 0.30; Zn 0.73 0.16 2.43; In -1.90 0.49 -1.66; Zn -0.57 2.51 0.50; Zn -1.53 -1.76 1.33; Zn 1.33 -2.65 0.24; O 0.39 2.03 2.15; O 3.02 0.82 0.22; O -0.84 -1.55 -2.80; O 2.07 -1.34 -2.31", "formation_energy_eV": {"r²SCAN": -1.15, "HSE06": -0.99, "DD-PBE0": -0.63, "HISS": -0.83, "HSE06, relaxed": -0.96}}, {"site": "O 149 (InGaZn2)", "its_metals_in_the_perfect_film_(and_how_many_O_each_has)": "Zn at 2.00 Å (4 O), Zn at 2.00 Å (5 O), In at 2.08 Å (5 O), Ga at 2.15 Å (5 O)", "hydrogen_is": "a hydroxyl", "hydrogen": [{"nearest_O_Å": 0.995, "next_O_Å": 1.67, "between_those_O_Å": 2.64, "nearest_O's_metals": "Zn at 2.03 Å (4 O), Zn at 2.12 Å (5 O), In at 2.14 Å (5 O)", "Bader_charge_e": 0.61}], "H's_wavenumbers_cm⁻¹": [3083, 1112, 977], "film's_change": {"furthest_move": "O by 1.16 Å", "move_over_0.5_Å": "2 O", "bonds_broken": "1 Ga–O and 1 Zn–O"}, "atoms_within_3.5_Å_xyz": "H 0.00 0.00 0.00; O 0.42 -0.69 -0.59; O -1.06 0.98 0.84; Zn -1.30 -1.94 -0.60; Zn 0.67 1.63 1.68; Zn -1.84 1.26 -1.00; Zn 0.58 -0.11 -2.52; In 2.49 -0.96 -0.12; O -0.73 -2.36 1.28; O 2.40 0.58 1.34; O -2.53 -0.55 -1.12; O -0.38 1.59 -2.32; In -1.61 -0.36 2.39; O 1.06 2.87 0.25; O 0.19 0.33 3.25; Ga 0.81 2.80 -1.54; O 2.49 -0.46 -2.24; O 2.16 -2.10 1.78", "formation_energy_eV": {"r²SCAN": -1.11, "HSE06": -0.93, "DD-PBE0": -0.57, "HISS": -0.72, "HSE06, relaxed": -0.9}}], "lowest_H⁻_at_charge_−1,_from_159_starts": [{"hydrogen_is": "H on metal", "hydrogen": [{"nearest_O_Å": 2.493, "its_metals": "Zn at 1.65 Å (3 O), Zn at 2.03 Å (4 O)", "Bader_charge_e": -0.47}], "H's_wavenumbers_cm⁻¹": [1484, 622, 533], "film's_change": {"furthest_move": "O by 2.09 Å", "move_over_0.5_Å": "3 O and 4 Zn", "bonds_broken": "4 Zn–O", "bonds_made": "1 In–O and 4 Zn–O"}, "atoms_within_3.5_Å_xyz": "H 0.00 0.00 0.00; Zn -1.39 -0.87 -0.14; Zn 1.24 1.21 -1.06; Zn 1.90 -1.39 0.58; O 2.42 0.48 0.33; Zn -1.51 2.15 0.11; Zn 1.54 1.47 1.75; O -2.67 0.60 -0.44; O -0.21 2.53 -1.40; O 0.60 -2.26 1.75; O -1.25 -1.80 -1.95; O -0.25 2.39 1.70; Zn -0.16 -0.85 2.86; O 2.09 -2.14 -1.22; O -2.08 -2.31 0.97; O 1.88 0.38 -2.69", "formation_energy_eV": {"r²SCAN": 0.83, "HSE06": 0.65, "DD-PBE0": 0.25, "HISS": 0.29, "HSE06, relaxed": 0.61}, "notes": ["Converging it again in HSE06 moved an atom by 0.7 Å, to another structure, whose energy is the one given."]}, {"hydrogen_is": "H on metal", "hydrogen": [{"nearest_O_Å": 2.55, "its_metals": "Zn at 1.74 Å (4 O), Ga at 1.79 Å (4 O)", "Bader_charge_e": -0.46}], "H's_wavenumbers_cm⁻¹": [1370, 851, 715], "film's_change": {"furthest_move": "O by 1.34 Å", "move_over_0.5_Å": "7 O and 3 Zn", "bonds_broken": "1 Ga–O and 4 Zn–O", "bonds_made": "2 In–O and 2 Zn–O"}, "atoms_within_3.5_Å_xyz": "H 0.00 0.00 0.00; Zn 0.35 -1.53 -0.76; Ga 0.76 1.46 0.70; O 1.68 1.55 -1.13; O 1.08 0.46 2.27; O -0.21 -0.28 -2.63; Zn -2.27 -1.28 0.55; O -0.70 -2.47 0.77; O -0.62 2.68 0.62; O -2.49 0.26 1.70; O 2.32 -1.79 -1.01; Ga 0.72 1.32 -2.72; Zn -2.15 0.11 -2.25; Zn -2.36 1.91 0.76; Zn 3.05 0.01 -1.04; O -2.92 1.47 -1.10; Zn 2.68 -0.67 2.15", "formation_energy_eV": {"r²SCAN": 0.82, "HSE06": 0.73, "DD-PBE0": 0.32, "HISS": 0.3, "HSE06, relaxed": 0.71}}], "level_(+1/−1)_with_H⁻_alone_at_−1,_from_the_conduction_edge_eV": {"r²SCAN": 0.99, "HSE06": 0.82, "DD-PBE0": 0.44, "HISS": 0.56, "HSE06, relaxed": 0.78}, "methods_agree_on_its_sign": true, "lowest_hydroxyls_beside_two_trapped_electrons_at_charge_−1,_from_405_starts": [{"hydrogen_is": "a hydroxyl", "hydrogen": [{"nearest_O_Å": 0.987, "next_O_Å": 1.9, "between_those_O_Å": 2.86, "nearest_O's_metals": "Ga at 1.92 Å (4 O), Zn at 2.11 Å (5 O), Zn at 2.19 Å (4 O)", "Bader_charge_e": 0.62}], "trapped_electrons": {"of_the_highest_filled_level": "In with 2 O has 30% (and gains 0.95 e), Zn with 4 O has 5% (and gains 0.08 e)", "closest_of_those_metals": "In–Zn at 2.86 Å, against 3.28 in the perfect film"}, "H's_wavenumbers_cm⁻¹": [3314, 1050, 876], "film's_change": {"furthest_move": "In by 1.43 Å", "move_over_0.5_Å": "1 In and 1 O", "bonds_broken": "1 In–O", "bonds_made": "1 In–O and 1 Zn–O"}, "atoms_within_3.5_Å_xyz": "H 0.00 0.00 0.00; O 0.18 0.96 0.18; O -0.02 -1.90 0.11; Ga 0.33 2.13 -1.34; Zn 1.72 0.90 1.72; Zn -1.06 1.72 1.70; O -1.79 -0.26 2.11; O -1.86 -0.75 -1.94; Zn -0.62 -2.22 -1.68; Ga 1.38 -2.23 1.25; O 2.53 -0.79 1.25; Zn -1.40 -2.16 1.51; O 0.68 1.29 -2.92; In -3.17 -0.78 -0.26; O 0.35 1.24 3.08; Zn 1.75 -0.37 -2.89; O 0.30 -2.10 2.77", "formation_energy_eV": {"r²SCAN": 0.6, "HSE06": 0.44, "DD-PBE0": 0.09, "HISS": 0.41, "HSE06, relaxed": 0.4}, "notes": ["Here, in r²SCAN, the highest filled level lies over the conduction edge or within 0.3 eV of it, so in a larger cell the band may take its electrons."]}, {"hydrogen_is": "a hydroxyl", "hydrogen": [{"nearest_O_Å": 0.988, "next_O_Å": 1.88, "between_those_O_Å": 2.84, "nearest_O's_metals": "Ga at 1.92 Å (4 O), Zn at 2.11 Å (5 O), Zn at 2.18 Å (4 O)", "Bader_charge_e": 0.62}], "trapped_electrons": {"of_the_highest_filled_level": "In with 2 O has 23% (and gains 0.87 e), Zn with 3 O has 11% (and gains 0.25 e)", "closest_of_those_metals": "In–Zn at 2.73 Å, against 4.90 in the perfect film"}, "H's_wavenumbers_cm⁻¹": [3289, 1059, 891], "film's_change": {"furthest_move": "In by 1.39 Å", "move_over_0.5_Å": "1 In, 1 Zn and 1 O", "bonds_broken": "1 In–O and 1 Zn–O", "bonds_made": "1 In–O and 1 Zn–O"}, "atoms_within_3.5_Å_xyz": "H 0.00 0.00 0.00; O 0.16 0.96 0.17; O 0.00 -1.88 0.11; Ga 0.31 2.13 -1.35; Zn 1.70 0.91 1.71; Zn -1.08 1.74 1.69; O -1.84 -0.27 2.04; O -1.89 -0.76 -1.91; Zn -0.64 -2.23 -1.67; Ga 1.40 -2.21 1.25; O 2.53 -0.77 1.25; Zn -1.31 -2.15 1.57; In -3.16 -0.74 -0.23; O 0.65 1.29 -2.93; O 0.32 1.25 3.07; Zn 1.74 -0.37 -2.89; O 0.33 -2.05 2.79", "formation_energy_eV": {"r²SCAN": 0.6, "HSE06": 0.38, "DD-PBE0": 0.01, "HISS": 0.25, "HSE06, relaxed": 0.35}}, {"hydrogen_is": "a hydroxyl", "hydrogen": [{"nearest_O_Å": 0.981, "next_O_Å": 1.81, "between_those_O_Å": 2.79, "nearest_O's_metals": "Ga at 2.00 Å (5 O), In at 2.18 Å (6 O)", "Bader_charge_e": 0.61}], "trapped_electrons": {"of_the_highest_filled_level": "Ga with 3 O has 20% (and gains 0.67 e), Zn with 3 O has 19% (and gains 0.45 e)", "closest_of_those_metals": "Ga–Zn at 2.39 Å, against 3.31 in the perfect film"}, "H's_wavenumbers_cm⁻¹": [3371, 973, 869], "film's_change": {"furthest_move": "O by 2.92 Å", "move_over_0.5_Å": "5 O, 4 Zn, 1 Ga and 1 In", "bonds_broken": "1 In–O, 2 Ga–O and 3 Zn–O", "bonds_made": "2 In–O, 1 Ga–O and 4 Zn–O"}, "atoms_within_3.5_Å_xyz": "H 0.00 0.00 0.00; O 0.53 -0.06 0.82; O -1.10 0.06 -1.43; Ga -0.72 0.04 2.38; Ga -0.29 -1.55 -2.02; Zn -0.45 1.92 -1.64; O -2.27 -0.11 1.44; Zn -2.70 -0.14 -0.40; O 1.16 2.42 -0.61; In 1.95 1.49 1.39; Zn 1.60 -2.36 -0.79; O 0.43 1.46 2.96; O -0.16 -1.71 2.85; Ga 1.63 -1.90 2.39", "formation_energy_eV": {"r²SCAN": 0.81, "HSE06": 0.68, "DD-PBE0": 0.3, "HISS": 0.44, "HSE06, relaxed": 0.64}, "notes": ["Here, in r²SCAN, the highest filled level lies over the conduction edge or within 0.3 eV of it, so in a larger cell the band may take its electrons.", "The film doesn't go back once this form is undone, but in r²SCAN stays 0.20 eV over where it began, which could hide a gain of its own."]}], "that_level_with_the_lower_of_H⁻_and_a_hydroxyl_beside_two_trapped_electrons_eV": {"r²SCAN": 0.87, "HSE06": 0.68, "DD-PBE0": 0.32, "HISS": 0.54, "HSE06, relaxed": 0.65}, "methods_agree_on_that_one's_sign": true, "note_on_it": "In r²SCAN it rests on a shallow trap, whose electrons the band may take in a larger cell.", "notes": ["The defect was undone at 61 minima of charge +1, and the film gained under 0.05 eV at each."], "run_times": ["rough r²SCAN relaxations of a search, in our DFT code, 177 runs (156 to 157 atoms): 103 to 4,129 s each on 4 vCPUs (AMD EPYC, Intel Xeon).", "r²SCAN single points at the search's sites, with the search for lower states, in our DFT code (157 atoms): 81 s on one H100.", "r²SCAN single points at the search's sites, with the search for lower states, in our DFT code, 3 runs (157 atoms): 50 to 96 s each on one H200.", "r²SCAN relaxation and single point, in our DFT code, 9 runs (156 to 157 atoms): 13 to 26 s each on one H200.", "single points in HSE06, DD-PBE0, HISS, with the search for lower states, in our DFT code, 17 runs (156 to 157 atoms): 37 to 60 s each on one H200.", "HSE06 relaxation and single point, in our DFT code, 10 runs (156 to 157 atoms): 20 to 26 s each on one H200.", "single points in r²SCAN, HSE06, DD-PBE0, HISS, with the search for lower states, in our DFT code (156 atoms): 92 s on one H200.", "single points in HSE06, with the search for lower states, in our DFT code (156 atoms): 33 s on one H200.", "the whole cell's rough r²SCAN force constants, by finite differences, in our DFT code, 15 runs (157 atoms): 103 to 151 s each on one H200.", "single points in HSE06, DD-PBE0, HISS, with the search for lower states, in our DFT code, 11 runs (157 atoms): 37 to 59 s each on one H100.", "r²SCAN relaxation and single point, in our DFT code (157 atoms): 15 s on one H100.", "r²SCAN saddle search and single point, in our DFT code, 8 runs (157 atoms): 12 to 24 s each on one H200.", "HSE06 saddle search and single point, in our DFT code, 7 runs (157 atoms): 23 to 37 s each on one H200.", "HSE06 saddle search and single point, in our DFT code, 7 runs (157 atoms): 28 to 35 s each on one H100.", "the molecule H₂ in each method, in our DFT code (2 atoms): 51 s on one H200.", "r²SCAN relaxation and single point, in our DFT code, 5 runs (156 to 157 atoms): 139 to 487 s each on 8 vCPUs (AMD EPYC, Intel Xeon).", "HSE06 relaxation and single point, in our DFT code, 4 runs (157 atoms): 22 to 35 s each on one H100.", "r²SCAN saddle search and single point, in our DFT code, 6 runs (157 atoms): 176 to 342 s each on 8 vCPUs (AMD EPYC, Intel Xeon).", "the whole cell's rough r²SCAN force constants, by finite differences, in our DFT code, 6 runs (157 atoms): 136 to 160 s each on one H100.", "r²SCAN force constants by finite differences, in our DFT code, 9 runs (157 atoms): 13 to 22 s each on one H200.", "r²SCAN force constants by finite differences, in our DFT code, 3 runs (157 atoms): 290 to 693 s each on 8 vCPUs (AMD EPYC, Intel Xeon)."]}